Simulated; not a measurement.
{"formula": "Rb2MgThTe4", "space_group": "P2/m", "property": "spin–orbit splittings at the band edges", "method": {"name": "r²SCAN with spin–orbit coupling", "program": "dft", "known_error": "In our tests on 11 semiconductors with no atom heavier than tellurium, r²SCAN's split-off energies were typically 5% under the measured ones (in Carrier and Wei, arXiv:cond-mat/0403409), while its gaps are usually too narrow, and its spin splittings have had only one test against measurement (Sakano et al., arXiv:1205.3005)."}, "notes": ["The bands, and so the gap, were made self-consistent with spin–orbit coupling, with no atom moved.", "The crystal has an inversion, which with time reversal keeps every level twofold, so no band's spins are split.", "The remaining notes are on the crystal's structure and ground state.", "The gap in r²SCAN+rVV10 is typically 20 to 30% too narrow, by our tests.", "With spin–orbit coupling a gap in r²SCAN+rVV10 is usually too narrow, so it needn't be nearer the real one than the gap without."], "structure": {"cell": {"a": 7.736, "b": 4.538, "c": 8.853, "beta": 107.66}, "sites": [["Rb", "1a", 0, 0, 0], ["Rb", "1e", 0.5, 0.5, 0], ["Mg", "1f", 0, 0.5, 0.5], ["Th", "1g", 0.5, 0, 0.5], ["Te", "2m", 0.2235, 0, 0.6934], ["Te", "2n", 0.2602, 0.5, 0.2933]], "relaxed_in": "r²SCAN+rVV10", "starting_structure": "a calculated one from the Alexandria database"}, "values": {"r²SCAN_gap_without_the_coupling_eV": 1.61, "r²SCAN_gap_with_the_coupling_eV": 1.44, "valence_top_at": "Γ", "conduction_bottom_at": "Γ", "valence_spin_splitting_meV": 0, "valence_spin_splitting_coefficient_α_eV_Å": 0, "conduction_spin_splitting_meV": 0, "conduction_spin_splitting_coefficient_α_eV_Å": 0}, "ground_state": {"method": "r²SCAN+rVV10", "program": "dft", "energy_above_hull_meV_per_atom": 32, "magnetic_order": "none"}, "notes_on_the_results": {"notes": ["Without the coupling, neither edge is a threefold level that lies clear of the other bands, so no split-off energy is given."]}, "run_times": {"this_property": ["r²SCAN single point, 2 runs (8 atoms): 12 s (32 k-points) and 26 s (140 k-points) on 4 vCPUs (Intel Xeon).", "r²SCAN single point with band energies (8 atoms, 32 k-points, bands at 92 k-points): 10 s on 16 vCPUs (Intel Xeon).", "r²SCAN single point with band energies (8 atoms, 32 k-points, bands at 5 k-points): 11 s on 4 vCPUs (Intel Xeon).", "r²SCAN+SOC single point with band energies (8 atoms, 32 k-points, with a search for the band edges over many further k-points): 13 s on 16 vCPUs (Intel Xeon).", "Together these used 9.4 vCPU-minutes."]}}